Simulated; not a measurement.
{"material": "amorphous SiO₂/largely crystalline HfO₂ with an oxide layer of W, at 3.6×10¹⁴ cations/cm²", "family": "thinner and thicker dipole layers between amorphous silica and largely crystalline hafnia", "design": {"dopant": "W", "codopant": null, "share": 50, "cations": 4}, "added_cations_1e14_per_cm2": {"W": 3.63}, "method": "Learned potentials made this structure. NEP89 quenched the two films, and PET-MAD relaxed them, and then, with every mass set to 25 u, melted the middle of the stack at 5000 K, held it at 3200 K for 4.5 ps, cooled it to 1400 K in 9 ps and then to 100 K, and relaxed it. r²SCAN at 500 eV (PAW, Γ point, dipole correction) then relaxed it for up to 12 steps, towards 0.12 eV/Å. Atoms tagged 0 stayed where the potentials put them, and those tagged 2 moved as one body. The undoped stacks' and crystalline oxides' values were calculated beforehand in the DFT code, with the same PAW files. A threshold shift is the vacuum step of a blank, which is the same stack with a layer of HfO₂, less this stack's. The blank's layer has as many cations as this one. What HSE06 adds to the blank is taken from a blank with eight. No cell was tested for whether bonds still join the silica to the hafnia.", "check_against_measurements": "At this dose the method failed its check. With La, Al and Y, mean shifts from the blank were 0.165 V off, where predicting no shift gives 0.166, though the three came out in the measured order. From the stack with no layer, which wasn't the check's zero, they were 0.05 V off. The measured values were interpolated or scaled from other doses, and the other elements and quantities are unchecked at this one. No measured shift was compared for W.", "limits": "There is no silicon channel, gate metal or fixed charge, and the layer was put at the interface by hand. The potentials have no explicit long-range electrostatics. PET-MAD's energies favour large dipoles more than r²SCAN's do, so it probably exaggerates differences between layers. The slab's free faces can set its gap. The melt's height is fixed by an assumed volume for each oxide, which the added thickness mostly repeats.", "note": "This is one small glass. Its step scatters from glass to glass by 0.6 to 1.2 V, depending on the layer, so only the mean of many is a prediction. A state's shares are as the DFT code divides it among the atoms, and another division would give other shares.", "zero_of_the_shifts": "The blank only adds HfO₂ to HfO₂, which should shift nothing, yet its vacuum step lies 0.21 ± 0.05 V from that of the stack with no layer, for an unknown cause. So the zero of these shifts is unsure by about that much, and those from the blank were mostly more negative than the measured ones. This layer's mean shift is negative from the blank and positive from the stack with no layer, so the calculation doesn't show which way it moves a threshold.", "threshold_shift_of_all_cells_V": {"mean": -0.189, "standard_error": 0.075, "cells": 126, "mean_from_the_stack_with_no_layer": 0.023}, "r2SCAN": {"vacuum_step_hafnia_less_silica_eV": -0.543, "slab_gap_eV": 2.272, "highest_filled_state_shares": {"O": 0.94, "Si": 0.0, "Hf": 0.05, "W": 0.01}, "lowest_empty_state_shares": {"O": 0.39, "Si": 0.04, "Hf": 0.0, "W": 0.57}, "threshold_shift_V": 0.218, "largest_force_left_eV_per_angstrom": 0.117, "dopants": {"W": {"effective_coordination_number": 4.03, "oxygen_bond_angstrom": 1.805, "share_of_its_oxygens_on_Si": 0.33, "share_of_its_oxygens_on_Hf": 0.5}}, "Si_O_Si_bridges": 43, "oxygens_on_one_Si": 10, "O_O_bonds": 0}, "structure_from_the_learned_potentials": {"cell_angstrom": [10.5, 10.5, 29.0], "elements": "O Si O O O O Si O O O Si O O O Si O O Si O Si O Si O O O Si O Si Si O Si Si O O O O Si O O O O O Si O O O O O Si Si Si Si O O O O O O O O Si O O Si Si Si O O Si O Si O Hf O O O Hf Hf Hf O O O Hf Hf O O O Hf Hf O O Hf O O O O Hf O O Hf Hf Hf O O O O O O Hf O Hf O O O O O Hf O Hf Hf O Hf O Hf O O O O O O Hf O Hf O O O O O Hf Hf O O O O W W O O O O O W O O O O O W O O", "tags": "1010111101100101101110101000101111011100001000010010101001000001011011002222222111221221121211111221122211222111212121212121212122112212121112111111111111111111", "positions_angstrom": [[10.418, 3.046, 14.313], [9.276, 6.598, 8.902], [10.31, 0.83, 12.695], [2.996, 5.014, 5.184], [9.757, 4.093, 10.896], [6.649, 9.128, 16.574], [2.068, 4.807, 12.3], [1.412, 10.302, 10.691], [1.563, 6.036, 6.915], [8.984, 6.455, 10.512], [10.454, 0.489, 11.119], [9.256, 2.443, 7.469], [2.486, 1.594, 8.909], [8.783, 1.184, 17.658], [8.118, 1.306, 7.358], [8.992, 10.42, 10.568], [6.567, 1.211, 11.178], [5.619, 5.34, 8.456], [3.84, 0.928, 11.092], [2.799, 0.377, 9.963], [2.092, 4.21, 13.767], [3.418, 9.474, 7.439], [6.316, 4.504, 12.089], [8.483, 7.932, 8.383], [6.114, 2.4, 16.587], [4.455, 5.193, 5.887], [5.246, 6.572, 5.525], [1.819, 4.564, 6.252], [9.513, 1.875, 13.7], [4.248, 5.209, 7.545], [5.166, 1.086, 12.012], [0.521, 3.301, 10.309], [3.59, 5.36, 12.022], [1.846, 3.643, 11.16], [0.328, 7.123, 8.848], [7.77, 8.673, 12.614], [9.468, 0.467, 16.394], [0.018, 1.81, 10.269], [0.644, 3.569, 8.756], [4.739, 2.2, 7.602], [10.146, 8.079, 6.474], [4.772, 8.794, 6.863], [9.694, 5.504, 11.665], [6.522, 4.073, 7.936], [7.016, 1.912, 6.324], [3.622, 9.763, 9.041], [6.17, 6.789, 7.983], [8.328, 2.622, 12.848], [5.922, 2.996, 6.845], [5.887, 7.631, 6.61], [7.496, 0.409, 10.132], [8.675, 8.676, 6.958], [4.233, 9.431, 16.272], [8.685, 10.321, 7.006], [5.304, 9.988, 12.619], [0.257, 4.085, 6.149], [2.465, 3.141, 6.773], [0.758, 5.83, 12.094], [2.119, 8.528, 7.292], [7.323, 1.287, 8.773], [10.026, 3.853, 7.602], [3.101, 0.407, 6.706], [5.366, 3.873, 5.585], [5.131, 5.446, 11.57], [0.922, 7.451, 7.354], [1.246, 3.676, 15.063], [0.916, 4.93, 16.012], [9.201, 5.213, 8.003], [7.558, 4.062, 13.089], [5.214, 5.33, 9.977], [3.167, 1.871, 7.453], [7.318, 8.254, 6.12], [9.703, 2.398, 22.286], [8.348, 9.402, 23.746], [3.097, 5.898, 23.756], [8.347, 5.898, 23.748], [9.715, 5.897, 22.279], [7.046, 4.145, 23.385], [9.715, 9.399, 22.278], [9.145, 7.206, 17.843], [4.179, 1.338, 15.146], [6.402, 0.316, 18.925], [1.801, 7.648, 23.386], [7.052, 7.648, 23.377], [3.984, 0.921, 17.966], [8.289, 0.662, 21.796], [5.898, 2.4, 23.814], [2.644, 0.67, 16.269], [8.19, 7.409, 19.716], [3.039, 4.14, 21.805], [4.685, 4.137, 18.328], [1.793, 0.65, 23.393], [9.626, 4.389, 18.006], [3.977, 9.337, 20.006], [9.54, 5.921, 20.227], [6.715, 6.387, 16.777], [5.159, 9.424, 18.098], [0.645, 2.398, 23.816], [5.568, 4.146, 22.001], [5.55, 2.212, 18.505], [3.104, 4.011, 19.665], [4.463, 5.898, 22.284], [0.319, 4.146, 22.003], [5.907, 5.903, 23.806], [1.96, 2.487, 15.852], [9.571, 2.37, 20.223], [3.052, 7.65, 21.802], [5.567, 0.652, 22.002], [4.451, 2.4, 22.293], [1.96, 2.518, 19.226], [2.593, 0.673, 19.611], [4.224, 5.996, 20.159], [5.908, 9.397, 23.807], [4.259, 4.095, 15.382], [5.578, 7.65, 21.99], [2.352, 9.623, 17.939], [7.046, 0.651, 23.385], [4.331, 2.315, 20.208], [4.462, 9.4, 22.285], [0.338, 9.216, 18.175], [3.089, 2.401, 23.774], [2.878, 7.528, 19.62], [8.29, 4.139, 21.797], [8.639, 4.113, 19.633], [0.656, 5.902, 23.81], [0.744, 0.041, 19.596], [3.097, 9.401, 23.758], [6.36, 7.947, 19.001], [0.319, 0.652, 22.002], [3.038, 0.662, 21.807], [5.524, 6.014, 18.363], [4.001, 7.445, 17.87], [1.794, 4.145, 23.392], [8.34, 2.4, 23.765], [6.678, 9.406, 10.162], [0.33, 7.649, 21.993], [7.193, 2.672, 19.486], [8.303, 7.65, 21.792], [8.348, 0.861, 19.546], [0.423, 5.82, 17.691], [8.978, 9.33, 19.767], [0.655, 9.396, 23.809], [0.559, 0.431, 16.704], [9.234, 9.354, 16.677], [6.296, 8.69, 11.813], [7.861, 7.81, 16.443], [1.213, 7.6, 16.738], [5.174, 2.256, 13.066], [0.956, 7.692, 19.318], [3.385, 7.039, 14.873], [6.838, 3.871, 14.499], [2.828, 8.206, 15.981], [8.333, 7.472, 14.853], [7.112, 5.554, 19.47], [8.97, 0.971, 14.94], [2.107, 9.547, 15.014], [2.039, 5.488, 18.836], [5.28, 2.797, 15.009], [5.557, 7.032, 11.884], [8.658, 5.27, 12.89]]}, "structure_after_r2SCAN": {"cell_angstrom": [10.5, 10.5, 29.0], "elements": "O Si O O O O Si O O O Si O O O Si O O Si O Si O Si O O O Si O Si Si O Si Si O O O O Si O O O O O Si O O O O O Si Si Si Si O O O O O O O O Si O O Si Si Si O O Si O Si O Hf O O O Hf Hf Hf O O O Hf Hf O O O Hf Hf O O Hf O O O O Hf O O Hf Hf Hf O O O O O O Hf O Hf O O O O O Hf O Hf Hf O Hf O Hf O O O O O O Hf O Hf O O O O O Hf Hf O O O O W W O O O O O W O O O O O W O O", "tags": "1010111101100101101110101000101111011100001000010010101001000001011011002222222111221221121211111221122211222111212121212121212122112212121112111111111111111111", "positions_angstrom": [[10.272, 2.955, 14.244], [9.276, 6.598, 8.902], [10.206, 0.75, 12.657], [2.996, 5.014, 5.184], [9.682, 4.068, 10.843], [6.375, 9.014, 16.608], [1.978, 4.779, 12.33], [1.372, 10.275, 10.646], [1.563, 6.036, 6.915], [8.949, 6.442, 10.502], [10.41, 0.448, 11.083], [9.256, 2.443, 7.469], [2.486, 1.594, 8.909], [8.504, 0.853, 17.604], [8.118, 1.306, 7.358], [8.965, 10.376, 10.493], [6.511, 1.139, 11.14], [5.619, 5.34, 8.456], [3.789, 0.877, 11.107], [2.77, 0.359, 9.954], [1.966, 4.156, 13.783], [3.418, 9.474, 7.439], [6.174, 4.402, 12.113], [8.483, 7.932, 8.383], [5.971, 2.232, 16.619], [4.455, 5.193, 5.887], [5.246, 6.572, 5.525], [1.819, 4.564, 6.252], [9.367, 1.782, 13.646], [4.248, 5.209, 7.545], [5.134, 0.976, 12.0], [0.469, 3.284, 10.306], [3.502, 5.34, 12.015], [1.771, 3.618, 11.183], [0.328, 7.123, 8.848], [7.826, 8.663, 12.503], [9.219, 0.263, 16.285], [-0.015, 1.788, 10.259], [0.644, 3.569, 8.756], [4.739, 2.2, 7.602], [10.146, 8.079, 6.474], [4.772, 8.794, 6.863], [9.598, 5.449, 11.665], [6.522, 4.073, 7.936], [7.016, 1.912, 6.324], [3.622, 9.763, 9.041], [6.17, 6.789, 7.983], [8.212, 2.538, 12.765], [5.922, 2.996, 6.845], [5.887, 7.631, 6.61], [7.461, 0.361, 10.103], [8.675, 8.676, 6.958], [3.956, 9.179, 16.238], [8.685, 10.321, 7.006], [5.297, 9.875, 12.566], [0.257, 4.085, 6.149], [2.465, 3.141, 6.773], [0.654, 5.783, 12.112], [2.119, 8.528, 7.292], [7.323, 1.287, 8.773], [10.026, 3.853, 7.602], [3.101, 0.407, 6.706], [5.366, 3.873, 5.585], [5.051, 5.397, 11.57], [0.922, 7.451, 7.354], [1.093, 3.546, 15.034], [0.718, 4.727, 16.05], [9.201, 5.213, 8.003], [7.433, 3.959, 13.089], [5.183, 5.299, 9.969], [3.167, 1.871, 7.453], [7.318, 8.254, 6.12], [9.313, 2.145, 22.217], [7.958, 9.149, 23.678], [2.707, 5.644, 23.688], [7.958, 5.644, 23.679], [9.326, 5.644, 22.21], [6.656, 3.892, 23.317], [9.326, 9.146, 22.209], [8.771, 7.015, 17.742], [4.046, 1.17, 15.137], [6.042, 0.096, 18.919], [1.411, 7.394, 23.318], [6.663, 7.395, 23.309], [3.676, 0.688, 17.898], [7.899, 0.409, 21.727], [5.508, 2.147, 23.746], [2.422, 0.47, 16.164], [7.828, 7.173, 19.64], [2.65, 3.887, 21.736], [4.306, 3.897, 18.264], [1.403, 0.397, 23.325], [9.271, 4.194, 17.913], [3.604, 9.092, 19.948], [9.18, 5.689, 20.148], [6.325, 6.258, 16.701], [4.818, 9.201, 18.089], [0.255, 2.145, 23.747], [5.178, 3.892, 21.933], [5.205, 1.998, 18.473], [2.73, 3.762, 19.601], [4.073, 5.645, 22.215], [-0.07, 3.892, 21.934], [5.518, 5.65, 23.737], [1.801, 2.302, 15.74], [9.217, 2.127, 20.149], [2.662, 7.397, 21.733], [5.177, 0.399, 21.933], [4.061, 2.146, 22.224], [1.622, 2.266, 19.104], [2.253, 0.432, 19.544], [3.872, 5.754, 20.083], [5.519, 9.143, 23.739], [4.15, 3.921, 15.379], [5.188, 7.396, 21.921], [2.029, 9.405, 17.85], [6.656, 0.398, 23.316], [3.96, 2.074, 20.148], [4.073, 9.146, 22.217], [0.006, 9.021, 18.072], [2.699, 2.148, 23.706], [2.493, 7.269, 19.573], [7.9, 3.886, 21.728], [8.304, 3.872, 19.549], [0.266, 5.648, 23.741], [0.419, -0.211, 19.536], [2.707, 9.148, 23.689], [5.974, 7.699, 18.982], [-0.071, 0.399, 21.934], [2.648, 0.408, 21.738], [5.162, 5.775, 18.292], [3.603, 7.199, 17.811], [1.405, 3.892, 23.324], [7.95, 2.147, 23.696], [6.645, 9.353, 10.106], [-0.06, 7.396, 21.924], [6.856, 2.44, 19.419], [7.913, 7.397, 21.724], [7.996, 0.612, 19.486], [0.066, 5.636, 17.673], [8.624, 9.084, 19.696], [0.265, 9.142, 23.74], [0.306, 0.265, 16.6], [8.988, 9.132, 16.468], [6.322, 8.61, 11.757], [7.499, 7.653, 16.357], [0.872, 7.399, 16.658], [5.143, 2.097, 13.093], [0.576, 7.466, 19.199], [3.057, 6.795, 14.849], [6.751, 3.703, 14.511], [2.516, 7.979, 15.948], [7.812, 7.361, 14.71], [6.77, 5.307, 19.341], [8.755, 0.879, 14.856], [1.863, 9.34, 14.944], [1.635, 5.265, 18.875], [5.174, 2.616, 15.031], [5.555, 6.964, 11.873], [8.53, 5.176, 12.855]]}, "run_times": ["melt and quench of 2 cells with the learned potential PET-MAD, 64 runs (160 atoms): 2,167 to 4,503 s each on 4 vCPUs (AMD EPYC, Intel Xeon).", "r²SCAN relaxation, 128 runs (160 atoms): 120 to 863 s each on 16 vCPUs (AMD EPYC, Intel Xeon).", "HSE06 single point, 4 runs (160 atoms): 440 to 1,287 s each on 16 vCPUs (AMD EPYC, Intel Xeon)."]}